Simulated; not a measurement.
{"material": "rutile TiO₂ with 2 Al for Ti and 1 O vacancy in 16 formula units, in the lowest arrangement found, as a (101) film strained 50% of the way to the lattice of IrO₂", "wanted": "its permittivity, soft modes and gap, as a capacitor's dielectric", "series": ["rutile TiO₂ with 2 Al for Ti and 1 O vacancy in 16 formula units, in the lowest arrangement found, as a (hkl) film strained 50% of the way to the lattice of IrO₂: the film's plane changes", "rutile TiO₂ with 2 Al for Ti and 1 O vacancy in 16 formula units, in the lowest arrangement found, as a (101) film strained 50% of the way to the lattice of an electrode: the electrode changes", "rutile TiO₂ with 2 Al for Ti and 1 O vacancy in 16 formula units, in the lowest arrangement found, as a (101) film strained towards the lattice of IrO₂: the share of the misfit changes", "rutile TiO₂ with n times 2 Al for Ti and 1 O vacancy, in the lowest arrangement found, as a (101) film strained 50% of the way to the lattice of IrO₂: the share changes"], "method": "Plane-wave PAW DFT in VASP 6.6.1 (a patched build, r10), at 0 K and without spin, in a neutral periodic cell, Ti₁₄Al₂O₃₁. It has a cutoff of 600 eV, mostly the GW potentials, a correction for Pulay stress, and 8 k-points, moved a quarter of a step off Γ. The learned potential PET-MAD relaxed all 44 distinct arrangements of the added and missing atoms, and the film keeps the stress-free cell's. It then searched for distortions from 33 shaken starts, and PBEsol relaxed its lowest minimum. The arrangements had two searches, of which the second and longer favoured symmetric ones, and replaced the first only if PBEsol put it 3 meV per formula unit lower. Each functional relaxed the atoms and the lattice itself, and went on downhill wherever a vibration at Γ was unstable, alone or with a strain, whose stiffness was taken from the learned potential. So only distortions with this cell's period were tried. The film is a bulk cell with no surfaces, which can stretch and shear out of its plane. Its strain is counted from the stress-free cell's lattice in the same functional, with the shear that its dopants' order gives it, and is positive in tension. The electrode gives only its lattice, which is relaxed in that functional without spin. The misfit is between the two crystals' lattices, each averaged to its ideal phase's symmetry. Force constants are by central differences: along all 138 directions in PBEsol, and along the soft and polar ones (19 in r²SCAN+rVV10 and 18 in the LDA) in the others, with PBEsol's between the rest. Optical permittivities and Born charges are by perturbation theory, which VASP doesn't have for meta-GGAs. So each permittivity that is labelled r²SCAN+rVV10 has that functional's structure and forces, but PBEsol's optical part and Born charges on that structure. For fields of 1 MV/cm, the atoms are relaxed at fixed strain under the field's forces on their zero-field Born charges, with the symmetry that the field leaves. Gaps are on a finer mesh through Γ. A hybrid's is for the r²SCAN+rVV10 structure, as PBEsol's gap there plus the hybrid's change from it on a coarse mesh. The dielectric-dependent hybrid is PBE0 with its share of exact exchange set to 1 over PBEsol's mean optical permittivity there.", "definitions": "Permittivities are relative and at fixed strain, for one domain with classical ions at 0 K, and have no part from moving walls, hopping defects or carriers. a, b and c are the conventional axes of the ideal rutile structure, as this cell deforms them. Where it shears them, values along a, b and c are along the three perpendicular directions that lie nearest to them. A mean is a third of the trace. A numerical range is for every force constant being 0.1 eV/Å² stiffer or softer, and a permittivity is given as over a value where a direction that carries a dipole is too flat to resolve. The permittivity between two fields is the change in electric displacement over the change in field, each applied to the relaxed cell. An axis's soft mode is the lowest transverse vibration that gives at least a tenth of the ions' permittivity along it, or else the one that gives most. Where several give about a tenth, a slight change in the forces can change which that is. Even with no strain, a film's plane can split equal vibrations, and so their share. A negative frequency is an imaginary one. A polar distortion is one that allows a polarisation which the ions on their ideal sites wouldn't, and may be only a dopant's off-centring. Shifts are from the nearest ideal sites, less the anions' mean shift. Their polarisation has no part from the electrons, and includes that of the atoms that move around a dopant or vacancy, which isn't ferroelectricity. Space groups hold within 0.012 Å, and coordinations are Hoppe's effective ones. A cell's framework is the bonds of the cations on Ti's sites, up to 1.3 times each one's mean length. The cell counts as its phase while it keeps most of the ideal framework's bonds, gains few others, and keeps roughly its shape, so it may be tilted, distorted, or rebuilt around a dopant.", "known_errors": ["Against measurements, where the first method is judged by marks that were set beforehand. In these checks alone, a cell with any polar distortion counts as having a 1/ε of 0, since none of the measured crystals is ferroelectric.", "1/ε of rutile, anatase, SnO₂ and GeO₂ at room temperature, in r²SCAN+rVV10, PBEsol and the LDA: 7 values are off by a mean 27%, 31% and 21%, or with signs −23%, −31% and −19% (mark 20%). That misses.", "1/ε of rutile, titanates and BaZrO₃ under 50 K, in r²SCAN+rVV10, PBEsol and the LDA: 6 values are off by a mean 32%, 49% and 31%, or with signs −27%, −49% and −2.7% (mark 20%). That misses.", "1/ε between undoped oxides or their axes, in r²SCAN+rVV10, PBEsol and the LDA: 20 changes are off by 23%, 24% and 26% of their mean size (mark 50%); the sign is right in 20, 20 and 20 of 20 (mark 80%). That passes. Scored again afterwards, with each polar cell's own permittivity: 20 changes are off by 24%, 26% and 26% of their mean size; the sign is right in 20, 19 and 20 of 20.", "1/ε with doping or alloying, in rutile, perovskites and MgO, where Al in rutile has only a sign, in r²SCAN+rVV10, PBEsol and the LDA: 7 changes are off by 132%, 122% and 136% of their mean size (mark 50%); the sign is right in 8, 5 and 7 of 10 (mark 80%). That misses. Scored again afterwards, with each polar cell's own permittivity: 7 changes are off by 62%, 72% and 63% of their mean size; the sign is right in 8, 6 and 7 of 10.", "Anatase's soft mode under strain, with no measurement on strained rutile, in r²SCAN+rVV10, PBEsol and the LDA: 3 changes are off by 113%, 121% and 62% of their mean size (mark 50%); the sign is right in 3, 3 and 3 of 3 (mark 100%). That misses.", "SrTiO₃'s permittivity between ±1 MV/cm at room temperature, from a fit that is probably extrapolated, and which of two directions in rutile a field lowers more, in r²SCAN+rVV10, PBEsol and the LDA: 1 value is off by 39%, 54% and 17%, or with signs 39%, 54% and 17% (mark 30%); the sign is right in 1, 1 and 1 of 1 (mark 100%). That misses.", "Undoped oxides' soft modes at room temperature, in r²SCAN+rVV10, PBEsol and the LDA: 11 values are off by a mean 17%, 27% and 15%, or with signs −14%, −27% and −9% (mark 15%). That misses.", "Lattice constants from rutile to RuO₂, IrO₂ and SnO₂, in r²SCAN+rVV10, PBEsol and the LDA: 6 changes are off by 10%, 17% and 16% of their mean size (mark 20%); the sign is right in 6, 6 and 6 of 6 (mark 100%). That passes.", "Undoped oxides' lattice constants at room temperature, in r²SCAN+rVV10, PBEsol and the LDA: 12 values are off by a mean 0.2%, 0.3% and 1.2%, or with signs −0.2%, −0.3% and −1.2% (mark 0.5%). That passes.", "Undoped oxides' optical permittivity, which for the first method is PBEsol's on its structure, in r²SCAN+rVV10, PBEsol and the LDA: 7 values are off by a mean 15%, 16% and 15%, or with signs 15%, 16% and 15% (mark 10%). That misses.", "Undoped oxides' gaps, mostly optical ones, in HSE06, the dielectric-dependent hybrid, r²SCAN+rVV10, PBEsol and the LDA: 18 values are off by a mean 8%, 6%, 29%, 42% and 40%, or with signs −2.6%, 3.0%, −29%, −42% and −40% (mark 10%); 11 changes are off by 38%, 20%, 38%, 48% and 43% of their mean size (mark 50%); the sign is right in 10, 11, 10, 9 and 10 of 11 (mark 80%). That passes.", "Undoped rutile TiO₂ is much too soft here. Its permittivity in r²SCAN+rVV10 is about 270 along a and 440 along c, against a measured 90 and 167 at room temperature, and 115 and 251 at 4 K (Samara and Peercy). So it probably turns polar too readily with strain or dopants. In PBEsol even the stress-free crystal distorts, by its vibration at (½, ½, ¼), which the real one doesn't.", "A ferroelectric cell's permittivity is that of one frozen domain. So a dopant or strain that makes it more polar can lower it here, and yet raise it at room temperature, by bringing the Curie point nearer. No such permittivity has a check against measurements.", "A finer k-mesh moved a soft mode's force constant by up to 0.1 eV/Å² in rutile, anatase and SrTiO₃, which is about 3% of a permittivity of 100, and 30% of one of 1,000. Equivalent axes can differ by as much. Four cases were repeated whole on finer meshes, which moved their gaps by under 1%.", "In the first 63 repeats in Quantum ESPRESSO, with other potentials, PBEsol's 1/ε differed by a median 3%. Soft crystals differed more: KTaO₃'s permittivity was about 330 here and 2,500 there, and BaO's 109 and 75.", "A doped cell is one arrangement, and not an average over them. So the arrangement, and the cell's shape, can decide the sign of a change, and of a trend with the share.", "The learned potential slightly favours polar forms. Of the first 135 cells that were searched again from another seed, two ended lower, by 1 and 4 meV per formula unit. "], "doubts": ["Some of these results are doubtful; see the notes after them."], "static_permittivity_normal_to_the_film": {"r²SCAN+rVV10": 530, "PBEsol": 299, "LDA": 298}, "static_permittivity_along_a_b_c": {"r²SCAN+rVV10": [93.2, 85.6, 710], "PBEsol": [114, 102, 394], "LDA": [80.6, 73.4, 386]}, "mean_static_permittivity": {"r²SCAN+rVV10": 296, "PBEsol": 203, "LDA": 180}, "principal_static_permittivities": {"r²SCAN+rVV10": [61.8, 117, 710], "PBEsol": [69.9, 144, 396], "LDA": [59.2, 94.8, 386]}, "optical_permittivity_along_a_b_c": {"PBEsol on the r²SCAN+rVV10 structure": [6.29, 6.2, 7.68], "PBEsol": [6.25, 6.15, 7.59], "LDA": [6.34, 6.24, 7.71]}, "normal to the film": {"static_permittivity's_numerical_range": {"r²SCAN+rVV10": [399, 850], "PBEsol": [261, 355], "LDA": [260, 353]}, "permittivity_between_fields_of_±1_MV_per_cm": {"r²SCAN+rVV10": 183, "PBEsol": 232, "LDA": 171}, "polarisation_gained_in_each_field_uC_per_cm2": {"r²SCAN+rVV10": [16.53, 15.79], "PBEsol": [29.22, 11.6], "LDA": [15.3, 14.85]}, "energy_stored_in_each_field_J_per_cm3": {"r²SCAN+rVV10": [6.1, 5.81], "PBEsol": [4.99, 4.78], "LDA": [6.21, 6.01]}}, "soft_mode_along_a_b_c_per_cm": {"r²SCAN+rVV10": [82, 82, 39], "PBEsol": [74, 74, 58], "LDA": [87, 87, 58]}, "its_share_of_the_ions'_permittivity": {"r²SCAN+rVV10": [0.45, 0.42, 0.79], "PBEsol": [0.41, 0.36, 0.69], "LDA": [0.37, 0.32, 0.67]}, "the_cell's_lowest_and_highest_optical_vibration_per_cm": {"PBEsol": [58, 886]}, "gap_eV": {"r²SCAN+rVV10": 2.32, "PBEsol": 2.0, "LDA": 1.94, "HSE06": 3.52, "dielectric-dependent hybrid": 3.32}, "dielectric-dependent_hybrid's_share_of_exact_exchange": 0.149, "space_group": {"r²SCAN+rVV10": "Cm, whose arrangement is itself polar", "PBEsol": "P1, whose arrangement is itself polar", "LDA": "Cm, whose arrangement is itself polar"}, "a_b_c_A": {"r²SCAN+rVV10": [4.593, 4.521, 2.945], "PBEsol": [4.603, 4.526, 2.938], "LDA": [4.562, 4.488, 2.916]}, "angles_deg": {"r²SCAN+rVV10": [90.0, 90.0, 88.9], "PBEsol": [90.0, 89.9, 88.9], "LDA": [90.0, 90.0, 89.0]}, "volume_per_formula_unit_A3": {"r²SCAN+rVV10": 30.57, "PBEsol": 30.6, "LDA": 29.85}, "mean_polar_shift_of_Ti_along_a_b_c_A": {"r²SCAN+rVV10": [0.034, 0.033, 0.0], "PBEsol": [0.036, 0.035, -0.029], "LDA": [0.035, 0.033, 0.0]}, "polarisation_of_the_ions'_shifts_by_formal_charges_uC_per_cm2": {"r²SCAN+rVV10": 7.7, "PBEsol": 9.6, "LDA": 7.9}, "as_a_film": {"normal_along_a_b_c": [0.54, 0.0, 0.84], "electrode's_a_c_A": {"r²SCAN+rVV10": [4.474, 3.161], "PBEsol": [4.472, 3.154], "LDA": [4.44, 3.14]}, "strain_of_a_c_that_sets_the_plane_percent": {"r²SCAN+rVV10": [-1.03, 3.74], "PBEsol": [-1.17, 3.78], "LDA": [-1.06, 3.9]}, "mean_stress_in_the_plane_GPa": {"r²SCAN+rVV10": -0.9, "PBEsol": -1.2, "LDA": -0.9}, "energy_over_the_stress-free_cell_meV_per_formula_unit": {"r²SCAN+rVV10": 1.4, "PBEsol": 1.9, "LDA": 1.4}}, "what_explains_them_in_r²SCAN+rVV10": {"by_element": {"Al": {"mean_bond_A": 1.9, "shortest_bond_A": 1.865, "coordination": 5.9, "largest_shift_A": 0.07, "mean_PBEsol_born_charge_along_a_b_c_e": [3.94, 3.89, 3.47]}, "Ti": {"mean_bond_A": 1.935, "shortest_bond_A": 1.754, "coordination": 5.6, "largest_shift_A": 0.39, "mean_PBEsol_born_charge_along_a_b_c_e": [5.57, 5.46, 7.12]}, "O": {"largest_shift_A": 0.18, "mean_PBEsol_born_charge_along_a_b_c_e": [-2.77, -2.72, -3.44]}}, "framework's_bonds": {"ideal": 93, "lost": 0, "new": 0}, "cations_on_the_sites_beside_each_anion_vacancy": ["Ti Ti Ti"], "valence_edge": {"over_the_mean_potential_at_the_oxygen_cores_eV": 122.74, "elements'_shares": {"O": 0.98}}, "conduction_edge": {"over_the_mean_potential_at_the_oxygen_cores_eV": 125.06, "elements'_shares": {"Ti": 0.95, "O": 0.05}}}, "changes": {"from": "rutile TiO₂ with 2 Al for Ti and 1 O vacancy in 16 formula units, in the lowest arrangement found, as a (101) film at 0% biaxial strain", "1000 over the static permittivity normal to the film": {"r²SCAN+rVV10": 0.4, "PBEsol": -0.7, "LDA": 0.4, "methods_agree_on_the_sign": "no"}, "1000 over the mean static permittivity": {"r²SCAN+rVV10": 0.7, "PBEsol": -0.9, "LDA": 0.5, "methods_agree_on_the_sign": "no"}, "the permittivity between fields of ±1 MV/cm normal to the film": {"r²SCAN+rVV10": -4.0, "PBEsol": -3.0, "LDA": -4.0, "methods_agree_on_the_sign": "too close to tell"}, "the gap, in eV": {"r²SCAN+rVV10": 0.01, "PBEsol": -0.01, "LDA": 0.01, "HSE06": 0.01, "dielectric-dependent hybrid": 0.02, "methods_agree_on_the_sign": "too close to tell"}}, "r²SCAN+rVV10_structure": {"cell_A": [[4.775, 4.561, 5.782], [4.494, 4.565, -5.995], [-4.689, 4.481, -5.782]], "fractional_positions": {"Al": "0.1235 0.3662 0.9996; 0.3658 0.1239 0.9996", "Ti": "0.0092 0.0093 0.0000; 0.1212 0.8741 0.4965; 0.0015 0.4913 0.5101; 0.3705 0.6247 0.4965; 0.2465 0.2468 0.4999; 0.6244 0.3706 0.5035; 0.4906 0.0023 0.4883; 0.8741 0.1209 0.5035; 0.2706 0.7618 0.9996; 0.6316 0.9167 0.0005; 0.4732 0.4719 0.0013; 0.9172 0.6311 0.0005; 0.7614 0.2710 0.9996; 0.7467 0.7465 0.4999", "O": "0.0970 0.0940 0.5032; 0.2233 0.2749 0.6989; 0.4738 0.0213 0.7016; 0.0175 0.4714 0.2973; 0.1181 0.5872 0.0032; 0.2713 0.2208 0.3005; 0.1481 0.1514 0.9967; 0.3389 0.3354 0.0036; 0.5903 0.1149 0.0032; 0.0259 0.9653 0.8063; 0.2895 0.7209 0.8070; 0.1494 0.6510 0.4985; 0.3430 0.8480 0.4950; 0.5279 0.4825 0.8070; 0.2229 0.7750 0.1936; 0.3984 0.4017 0.4971; 0.5972 0.5938 0.5032; 0.7716 0.2196 0.8063; 0.4849 0.5305 0.1938; 0.6475 0.1528 0.4946; 0.8509 0.3396 0.5113; 0.7244 0.2912 0.1938; 0.9687 0.0293 0.1936; 0.7231 0.7722 0.7016; 0.9739 0.5243 0.6989; 0.5212 0.9708 0.3005; 0.4026 0.9120 0.9965; 0.7687 0.7203 0.2973; 0.8423 0.8391 0.0033; 0.9085 0.4061 0.9965; 0.8988 0.9013 0.4971"}}, "notes_on_the_results": {"doubts": ["In r²SCAN+rVV10 a vibration that carries a dipole is so soft that the static permittivity normal to the film is uncertain by more than 20%.", "The functionals end in different space groups, which adds to their differences.", "The dopants have one of several orientations to the film, the same at every strain. In the stress-free cell, PBEsol's permittivity is 254 normal to this plane, and 218 to 254 over the planes that are equivalent without dopants or distortions.", "In PBEsol a field of 1 MV/cm seems to switch the cell to another polarisation or form, which may even lie slightly lower, so the permittivity between the fields includes that jump, and may not be reversible.", "In r²SCAN+rVV10, PBEsol and the LDA the cell is polar, so its permittivity may be a frozen ferroelectric's, and far from that at room temperature."]}, "run_times": ["a search with the learned potential PET-MAD, 3 runs (12 to 47 atoms): 35 to 302 s each on 16 vCPUs (AMD EPYC).", "a search with the learned potential PET-MAD (47 atoms): 489 s on 32 vCPUs (AMD EPYC).", "PBEsol relaxation in VASP, 7 runs (47 atoms): 439 to 1,021 s each on 32 vCPUs (AMD EPYC, Intel Xeon).", "PBEsol forces on displaced atoms in VASP, 36 runs (47 atoms): 895 to 2,629 s each on 32 vCPUs (AMD EPYC, Intel Xeon).", "PBEsol relaxation in VASP (12 atoms): 243 s on 16 vCPUs (AMD EPYC).", "r²SCAN+rVV10 relaxation in VASP, 5 runs (47 atoms): 833 to 1,825 s each on 32 vCPUs (AMD EPYC, Intel Xeon).", "PBEsol permittivity and Born charges by perturbation theory in VASP, 3 runs (47 atoms): 2,267 to 4,740 s each on 32 vCPUs (AMD EPYC, Intel Xeon).", "r²SCAN+rVV10 forces on displaced atoms in VASP, 18 runs (47 atoms): 835 to 1,736 s each on 32 vCPUs (AMD EPYC, Intel Xeon).", "r²SCAN+rVV10 relaxation in VASP (12 atoms): 990 s on 16 vCPUs (AMD EPYC).", "r²SCAN+rVV10 relaxation under constant forces in VASP, 6 runs (47 atoms): 983 to 2,245 s each on 32 vCPUs (AMD EPYC, Intel Xeon).", "r²SCAN+rVV10 levels on a fine mesh in VASP (47 atoms): 758 s on 32 vCPUs (Intel Xeon).", "PBEsol relaxation under constant forces in VASP, 3 runs (47 atoms): 634 to 1,261 s each on 32 vCPUs (AMD EPYC).", "PBEsol levels on a fine mesh in VASP, 3 runs (47 atoms): 510 to 1,102 s each on 32 vCPUs (AMD EPYC).", "LDA relaxation in VASP, 2 runs (47 atoms): 993 to 1,135 s each on 32 vCPUs (AMD EPYC).", "LDA forces on displaced atoms in VASP, 7 runs (47 atoms): 435 to 1,725 s each on 32 vCPUs (AMD EPYC).", "LDA relaxation in VASP (12 atoms): 499 s on 16 vCPUs (AMD EPYC).", "LDA permittivity and Born charges by perturbation theory in VASP (47 atoms): 2,588 s on 32 vCPUs (AMD EPYC).", "LDA relaxation under constant forces in VASP, 2 runs (47 atoms): 899 to 1,049 s each on 32 vCPUs (AMD EPYC).", "LDA levels on a fine mesh in VASP (47 atoms): 1,005 s on 32 vCPUs (AMD EPYC).", "HSE06 single point in VASP, 2 runs (47 atoms): 1,633 to 1,726 s each on 32 vCPUs (AMD EPYC).", "dielectric-dependent hybrid single point in VASP (47 atoms): 1,500 s on 32 vCPUs (AMD EPYC)."]}